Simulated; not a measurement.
{"formula": "LaNiPN", "space_group": "P4/nmm", "property": "Bader charges", "method": {"name": "r²SCAN, with Bader's analysis of the density", "program": "our DFT code", "known_error": "In our tests on over 100 crystals, our DFT code's and VASP's mean charges of an element differed by 0.01 e in the median, and by about 0.3 e at most, in perchlorates, where our DFT code's match a calculation with all the electrons."}, "notes": ["A Bader charge is not an oxidation state: in a salt it's usually smaller, and in an alloy it also counts how the atoms share the space.", "Our own script averages the atoms' charges, and gives any maximum of the density on a bond between two like atoms of a non-metal or metalloid to those atoms.", "Electrons between the atoms, as in an electride, count as an atom's unless the density has a maximum there."], "values": {"mean_charges_e": {"La": 1.75, "Ni": -0.01, "P": 0.2, "N": -1.94}, "mean_basin_volumes_Å3": {"La": 19.2, "Ni": 11.6, "P": 13.1, "N": 14.8}}, "structure": {"origin_choice": 2, "cell": {"a": 3.818, "c": 8.053}, "sites": [["La", "2c", 0.25, 0.25, 0.3298], ["Ni", "2a", 0.75, 0.25, 0], ["P", "2c", 0.25, 0.25, 0.8542], ["N", "2c", 0.25, 0.25, 0.6406]], "relaxed_in": "r²SCAN", "starting_structure": "a calculated one from the Alexandria database"}, "ground_state": {"method": "r²SCAN", "program": "our DFT code", "energy_above_hull_meV_per_atom": 0, "magnetic_order": "none"}, "run_times": {"this_property": ["Our DFT code, r²SCAN single point with Bader charges (8 atoms, 726 k-points): 23 s on 4 vCPUs (AMD EPYC)."]}}